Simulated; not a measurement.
{"title": "The residual resistivity of amorphous Rh35Ta65", "composition, at.%": {"Rh": 35.0, "Ta": 65.0}, "series": ["The residual resistivity of amorphous Rh–Ta"], "method": "The Kubo–Greenwood formula, summed by our own script on the levels and velocities of plane-wave PAW DFT in VASP 6.6.1, in r²SCAN, PBEsol and LDA, all on structures that PBEsol relaxed at 400 eV on 2×2×2 k-points. Each method has one self-consistent run on each cell, on 8 other inequivalent k-points, at 400 eV, with a Gaussian smearing of 0.1 eV and the PBE PAW datasets Rh and Ta. The runs have no spin, and no moments were tried. A periodic cell conducts perfectly by itself, so each one's conductivity, as a mean over directions, was summed with an added scattering rate η of 0.1 to 0.5 eV (a Lorentzian's half width), and fitted to 1/(ρ + aη) + cη. The result is the cells' mean ρ, and the extrapolation is our own. The atoms are at rest, so it leaves out phonons, as well as grain boundaries, surfaces, spin–orbit coupling and localisation beyond the cell.", "structures found by": "Three glasses of 140 atoms in a cube were quenched on the learned potential PET-MAD-XS, which has no spin, with every mass set to 40 u. Each random packing was held at 4200 K for 4 ps, cooled to 1260 K at a fixed volume, in 20 ps, and then further at zero pressure. The learned potential PET-MAD relaxed its atoms, and PBEsol then relaxed those and its volume. That is a far faster quench than any real one, and a deposited film may be less dense, differently ordered, partly crystalline or of several phases.", "our tests": "We haven't tested the size of the glass's cell, or the speed of its quench.", "lab check": "This method missed its lab check on glasses. r²SCAN (or PBEsol, for one with moments) was off by a factor of 1.5 on average, where our limit for passing is 1.35, against the measured resistivities of 14 amorphous alloys of transition metals with Si, Al or N. It was too low for 12 of them, and sevenfold too low for the richest in Si. It also put two of Ti with Si in the wrong order, among three pairs that differ only in composition. All were of two elements, only one had N, and none had Cu, Ru, Rh, Ir, B, C, O or two transition metals.", "results": {"r²SCAN": {"the residual resistivity, in µΩ·cm": 141, "the same from each cell alone, µΩ·cm": [145, 136, 143], "the same from η of 0.2 to 0.6 eV, µΩ·cm": 141, "states at the Fermi level, per eV and atom": 0.78}, "PBEsol": {"the residual resistivity, in µΩ·cm": 134, "the same from each cell alone, µΩ·cm": [137, 130, 134], "the same from η of 0.2 to 0.6 eV, µΩ·cm": 133, "states at the Fermi level, per eV and atom": 0.85}, "LDA": {"the residual resistivity, in µΩ·cm": 130, "the same from each cell alone, µΩ·cm": [133, 127, 131], "the same from η of 0.2 to 0.6 eV, µΩ·cm": 130, "states at the Fermi level, per eV and atom": 0.85}}, "the methods' range, as % of their mean": 8, "each element's rough share of the states at the Fermi level within the atoms' spheres, in r²SCAN, %": {"Rh": 29, "Ta": 71}, "the relaxed cells, in PBEsol": {"density, g/cm³": 15.4, "shortest and typical distance from an atom of the first element to the nearest of the second, Å": {"Rh–Rh": [2.53, 2.7], "Rh–Ta": [2.4, 2.56], "Ta–Ta": [2.5, 2.75]}}, "the first cell": {"vectors, Å": [[13.226, 0.0, 0.0], [0.0, 13.226, 0.0], [0.0, 0.0, 13.226]], "atoms, Å": [["Rh", 9.97, 6.69, 5.3], ["Rh", 13.17, 12.92, 3.29], ["Rh", 11.4, 13.12, 5.39], ["Rh", 9.62, 11.86, 9.72], ["Rh", 11.56, 9.39, 8.38], ["Rh", 8.24, 1.45, 3.56], ["Rh", 12.12, 4.91, 7.55], ["Rh", 2.01, 4.45, 2.02], ["Rh", 4.93, 10.16, 10.72], ["Rh", 6.33, 1.92, 10.44], ["Rh", 5.64, 5.09, 4.97], ["Rh", 0.71, 5.05, 9.55], ["Rh", 10.33, 2.95, 2.51], ["Rh", 12.22, 6.49, 3.6], ["Rh", 4.56, 6.78, 3.11], ["Rh", 7.97, 10.94, 7.59], ["Rh", 2.7, 13.21, 12.32], ["Rh", 6.35, 11.38, 5.46], ["Rh", 3.05, 2.63, 5.31], ["Rh", 0.17, 8.97, 4.2], ["Rh", 8.49, 11.0, 12.44], ["Rh", 2.9, 8.74, 4.04], ["Rh", 1.3, 2.11, 0.23], ["Rh", 13.1, 11.02, 6.36], ["Rh", 3.73, 2.47, 1.04], ["Rh", 0.51, 5.71, 0.25], ["Rh", 6.59, 6.31, 7.31], ["Rh", 0.76, 12.99, 9.67], ["Rh", 1.54, 4.1, 7.08], ["Rh", 6.86, 1.73, 12.97], ["Rh", 6.75, 6.17, 11.3], ["Rh", 6.97, 10.93, 2.8], ["Rh", 3.98, 0.7, 9.65], ["Rh", 5.68, 9.03, 4.16], ["Rh", 6.86, 5.49, 2.52], ["Rh", 12.3, 9.13, 1.57], ["Rh", 7.13, 0.04, 8.87], ["Rh", 12.27, 11.73, 1.16], ["Rh", 10.85, 2.47, 7.94], ["Rh", 12.88, 2.33, 6.4], ["Rh", 1.82, 1.96, 10.7], ["Rh", 3.63, 0.65, 3.32], ["Rh", 9.31, 8.44, 0.79], ["Rh", 6.03, 2.26, 2.27], ["Rh", 2.51, 6.44, 7.76], ["Rh", 12.58, 8.6, 10.82], ["Rh", 4.28, 5.16, 11.39], ["Rh", 2.17, 9.34, 10.87], ["Rh", 5.9, 7.15, 0.57], ["Ta", 0.5, 10.86, 12.42], ["Ta", 1.42, 10.07, 2.01], ["Ta", 5.52, 2.43, 4.86], ["Ta", 4.86, 13.22, 0.98], ["Ta", 8.48, 9.57, 4.82], ["Ta", 4.41, 4.23, 2.77], ["Ta", 1.17, 0.64, 5.42], ["Ta", 2.39, 11.92, 7.4], ["Ta", 3.1, 3.86, 9.43], ["Ta", 3.4, 6.08, 0.53], ["Ta", 3.57, 9.18, 8.56], ["Ta", 10.68, 4.17, 10.06], ["Ta", 7.48, 6.93, 4.89], ["Ta", 7.31, 8.3, 2.36], ["Ta", 4.22, 4.4, 7.02], ["Ta", 8.93, 12.27, 4.57], ["Ta", 3.92, 8.64, 1.56], ["Ta", 7.91, 13.06, 1.04], ["Ta", 9.66, 2.03, 5.61], ["Ta", 2.98, 11.74, 10.26], ["Ta", 0.78, 4.03, 4.56], ["Ta", 5.23, 11.74, 8.08], ["Ta", 0.41, 7.51, 8.53], ["Ta", 6.83, 8.42, 9.42], ["Ta", 4.36, 7.39, 6.01], ["Ta", 10.97, 1.16, 10.23], ["Ta", 11.52, 6.97, 0.73], ["Ta", 12.2, 1.97, 3.92], ["Ta", 4.04, 10.29, 5.88], ["Ta", 1.98, 4.2, 12.11], ["Ta", 10.98, 9.63, 12.48], ["Ta", 10.43, 8.39, 3.24], ["Ta", 6.32, 9.04, 6.84], ["Ta", 10.37, 10.9, 6.72], ["Ta", 6.11, 10.49, 0.41], ["Ta", 10.95, 6.78, 8.84], ["Ta", 13.14, 0.36, 11.98], ["Ta", 0.21, 6.41, 5.86], ["Ta", 1.58, 2.06, 2.81], ["Ta", 10.35, 0.18, 2.5], ["Ta", 1.53, 8.19, 13.17], ["Ta", 7.58, 8.54, 12.05], ["Ta", 10.61, 12.47, 12.68], ["Ta", 10.07, 1.9, 12.82], ["Ta", 8.37, 0.47, 11.21], ["Ta", 2.78, 5.73, 4.85], ["Ta", 4.45, 8.04, 11.9], ["Ta", 5.62, 12.66, 11.71], ["Ta", 9.72, 5.7, 2.64], ["Ta", 8.25, 6.01, 0.35], ["Ta", 8.38, 2.56, 8.83], ["Ta", 9.8, 6.8, 11.46], ["Ta", 12.58, 4.32, 2.12], ["Ta", 7.07, 3.8, 6.83], ["Ta", 12.62, 3.16, 11.83], ["Ta", 7.21, 10.99, 10.21], ["Ta", 13.2, 2.67, 9.02], ["Ta", 6.24, 13.18, 3.58], ["Ta", 7.15, 0.59, 6.3], ["Ta", 1.65, 8.93, 6.43], ["Ta", 11.62, 8.53, 6.0], ["Ta", 2.31, 6.79, 10.67], ["Ta", 11.61, 10.86, 3.88], ["Ta", 3.34, 10.72, 13.14], ["Ta", 0.76, 10.31, 8.92], ["Ta", 4.22, 2.15, 11.9], ["Ta", 12.58, 13.16, 7.71], ["Ta", 4.78, 6.61, 9.07], ["Ta", 1.81, 11.34, 4.52], ["Ta", 8.32, 5.68, 9.24], ["Ta", 2.29, 1.62, 7.75], ["Ta", 10.64, 4.53, 0.01], ["Ta", 12.35, 1.38, 1.19], ["Ta", 11.15, 4.36, 4.84], ["Ta", 5.83, 4.3, 0.01], ["Ta", 9.58, 0.16, 7.69], ["Ta", 11.88, 11.41, 10.37], ["Ta", 9.55, 9.19, 9.96], ["Ta", 1.41, 7.02, 2.68], ["Ta", 5.22, 1.87, 7.8], ["Ta", 12.58, 6.11, 11.31], ["Ta", 8.19, 3.32, 1.34], ["Ta", 9.56, 4.76, 7.07], ["Ta", 8.25, 3.8, 11.6], ["Ta", 4.1, 11.14, 2.86], ["Ta", 8.9, 8.07, 7.35], ["Ta", 4.16, 13.18, 5.71], ["Ta", 1.84, 12.78, 1.46], ["Ta", 9.47, 10.8, 1.94], ["Ta", 8.17, 4.02, 4.23], ["Ta", 5.95, 4.16, 9.53]]}, "run_times": ["melting and quenching, on the learned potential PET-MAD-XS, 3 runs (140 atoms): 619 to 680 s each on 4 vCPUs (Intel Xeon).", "relaxations with the learned potential PET-MAD, and not DFT, 3 runs (140 atoms): 26 to 31 s each on 4 vCPUs (Intel Xeon).", "PBEsol relaxation, in VASP, 7 runs (140 atoms): 436 to 3,260 s each on 32 vCPUs (AMD EPYC, Intel Xeon).", "r²SCAN single point with optical matrix elements, in VASP, 3 runs (140 atoms): 1,050 to 1,571 s each on 32 vCPUs (AMD EPYC).", "PBEsol single point with optical matrix elements, in VASP, 3 runs (140 atoms): 896 to 1,711 s each on 32 vCPUs (AMD EPYC).", "LDA single point with optical matrix elements, in VASP, 3 runs (140 atoms): 848 to 1,714 s each on 32 vCPUs (AMD EPYC)."]}